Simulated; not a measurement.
{"formula": "Ho3NTe3", "space_group": "P2_1/c", "property": "refractive index and optical absorption", "method": {"name": "r²SCAN+rVV10 by independent particles, moved to HSE06's gap, without excitons, local fields, phonons or spin–orbit coupling", "program": "our DFT code", "known_error": "We have no test with 4f electrons held in the core, and in our tests on 54 other crystals with direct gaps over 1.2 eV, it missed the refractive index measured below the gap by 3% on average."}, "notes": ["If p, d or f levels of Te form a band edge, spin–orbit coupling mixes them, which can brighten a weak or forbidden transition, though not one that parity forbids, and can shrink the spread between polarisations. The 4f electrons of Ho are held in the core, so every transition from or to them is missing, and the real crystal can absorb light below these onsets.", "The onsets share the error of HSE06's gap. In our tests on six semiconductors with 4f electrons in the core, HSE06's gap was narrower than the measured one, mostly an edge of absorption, by 0.35 eV on average and by up to 0.6.", "The remaining notes are on the crystal's structure and ground state.", "Ho is calculated as trivalent, with its 4f electrons held in the core, so their moment and levels are left out. Its PAW file is pslibrary's, regenerated with an added f projector that was set by agreement with VASP.", "The gap in r²SCAN+rVV10 is typically 20 to 30% too narrow, by our tests.", "With spin–orbit coupling a gap in r²SCAN+rVV10 is usually too narrow, so it needn't be nearer the real one than the gap without.", "The ground state's values with spin–orbit coupling are our DFT code's without it, plus the changes that VASP finds in r²SCAN, since our DFT code can't add it with our PAW files that hold 4f electrons in the core."], "caution": "Some of these results are doubtful; see the notes after them.", "structure": {"cell": {"a": 8.016, "b": 11.828, "c": 8.572, "beta": 109.03}, "sites": [["Ho", "4e", 0.1019, 0.0229, 0.362], ["Ho", "4e", 0.2669, 0.7098, 0.1538], ["Ho", "4e", 0.3401, 0.0878, 0.795], ["N", "4e", 0.1737, 0.5351, 0.1236], ["Te", "4e", 0.0084, 0.234, 0.6881], ["Te", "4e", 0.2746, 0.519, 0.5851], ["Te", "4e", 0.4538, 0.1911, 0.5172]], "relaxed_in": "r²SCAN+rVV10", "starting_structure": "a calculated one from the Materials Project"}, "values": {"refractive_index_at_long_wavelengths": 2.89, "electronic_permittivity": 8.35, "refractive_index_at_589_nm": 3.45, "refractive_index_at_589_nm_by_polarisation": {"along b": 3.19, "at 5° from c": 3.44, "nearly perpendicular to the bc plane": 3.71}, "birefringence_at_long_wavelengths": 0.163, "birefringence_at_589_nm": 0.523, "abbe_number": null, "onset_of_direct_absorption_at_1_per_μm_eV": 2.12, "onset_above_band_gap_eV": 0.39, "onset_of_direct_absorption_at_10_per_μm_eV": 2.46, "direct_absorption_at_589_nm_per_μm": 0.57, "efficiency_of_an_ideal_solar_cell_0.5_μm_thick_by_direct_absorption_percent": 17.1}, "ground_state": {"method": "r²SCAN+rVV10", "program": "our DFT code", "energy_above_hull_meV_per_atom": 3, "magnetic_order_without_4f_moments": "none"}, "notes_on_the_results": {"notes": ["Every transition is moved up by 0.36 eV, which makes the least direct gap 1.78 eV, as in HSE06. The band gap in HSE06 is 1.73 eV, and without phonons nothing is absorbed between the two.", "The transition across r²SCAN+rVV10's least direct gap, at Γ, is forbidden or nearly so: its Kane energy 2|p|²/m is under 0.01 eV. The first transition at that point whose mean Kane energy is 1 eV or more lies 0.61 eV higher.", "Direct absorption that is under 1 per μm, but can still matter in a thick piece, begins at the least direct gap of 1.78 eV.", "Some polarisation reaches 1 per μm at 2.09 eV, and at 2.25 eV all of them do, a spread of 0.17 eV. The first polarisation lies at 31° from a and the last at 3° from c, 75° apart.", "Up to 9 eV, the mean ε₂, smoothed by 0.1 eV, has a peak of 11 at 5.0 eV.", "Light of 589 nm lies above the direct gap, so the index there is the real part of a complex one, which we haven't tested and which can change fast with the wavelength. The mean index rises by 0.4849 from 656 to 486 nm, for an Abbe number of 5.1, which doesn't count, since the crystal absorbs at or near those wavelengths.", "Sunlight (AM1.5G) offers 21.7 mA/cm² above the band gap of 1.73 eV, of which a film 500 nm thick on a mirror, with no reflection at its front, absorbs 13.1. With only the radiative loss of a perfect absorber with that gap, a film's efficiency would be 17.1%.", "Spin–orbit coupling, which is left out, narrows the least direct gap by an estimated 0.18 eV, and may move the onsets by as much. The absorption at 589 nm could then be much stronger.", "The remaining notes are on the crystal's structure and ground state.", "Learned potentials relaxed some other structures of this formula and put them higher, and DFT didn't calculate them, so one may still be lower.", "The ground state's band edges weren't searched for again with spin–orbit coupling, so its gap with that may be too wide."]}, "run_times": {"this_property": ["Our DFT code, HSE06 single point with band energies (28 atoms, 12 k-points, bands at 4 k-points): 6.9 min on 32 vCPUs (AMD EPYC).", "Our DFT code, r²SCAN+rVV10 single point with independent-particle optics (28 atoms, 24 k-points, 369 bands, k·p interpolation between the k-points): 1.8 min on 16 vCPUs (AMD EPYC).", "Our DFT code, r²SCAN+rVV10 single point with independent-particle optics (28 atoms, 24 k-points, 1 k-point for the optics, 103 empty bands): 41 s on 16 vCPUs (AMD EPYC).", "Together these used 4.4 vCPU-hours."]}}